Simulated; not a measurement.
{"formula": "MgHg4Te5", "space_group": "P3m1", "property": "electric field gradients and quadrupole couplings", "method": {"name": "r²SCAN+rVV10", "program": "dft", "known_error": "In our tests on 74 crystals, 83 quadrupole couplings of various elements lay typically 10% from the measured ones, and within 25% four times in five, though small ones can be far off."}, "notes": ["The gradients are for atoms at rest. Vzz is the tensor's principal value of largest size. A coupling is the size of eQVzz/h, for the isotope's tabulated quadrupole moment Q (Stone, IAEA, INDC(NDS)-0833, 2021). A site's number counts its element's sites in the structure's order. The gradients are calculated with harder PAW data than usual, which can change the gradients at elements other than Hg by about a tenth.", "Spin–orbit coupling is left out, which can move the gradients at and beside Hg and Te. In our tests it moved some heavy elements' by next to nothing, and Bi's in Bi₂Se₃ by over half."], "caution": "Some of these results are doubtful; see the notes after them.", "values": {"sites": {"Mg1": {"Vzz_1e21_V_per_m2": 0.2, "asymmetry": 0.0, "isotope": "25Mg", "quadrupole_coupling_size_MHz": 0.942, "highest_NQR_line_MHz": 0.283}, "Mg2": {"Vzz_1e21_V_per_m2": 0.17, "asymmetry": 0.0, "isotope": "25Mg", "quadrupole_coupling_size_MHz": 0.835, "highest_NQR_line_MHz": 0.251}, "Te1": {"Vzz_1e21_V_per_m2": -16.7, "asymmetry": 0.0}, "Te2": {"Vzz_1e21_V_per_m2": 1.17, "asymmetry": 0.0}, "Te3": {"Vzz_1e21_V_per_m2": 1.15, "asymmetry": 0.0}, "Te4": {"Vzz_1e21_V_per_m2": 0.84, "asymmetry": 0.0}, "Te5": {"Vzz_1e21_V_per_m2": -16.9, "asymmetry": 0.0}, "Te6": {"Vzz_1e21_V_per_m2": 17.3, "asymmetry": 0.0}, "Te7": {"Vzz_1e21_V_per_m2": 17.3, "asymmetry": 0.0}, "Te8": {"Vzz_1e21_V_per_m2": 1.16, "asymmetry": 0.0}, "Te9": {"Vzz_1e21_V_per_m2": 1.03, "asymmetry": 0.0}, "Te10": {"Vzz_1e21_V_per_m2": null}}}, "structure": {"cell": {"a": 4.6, "c": 37.673}, "sites": [["Mg", "1a", 0, 0, 0], ["Mg", "1a", 0, 0, 0.1981], ["Hg", "1a", 0, 0, 0.397], ["Hg", "1a", 0, 0, 0.5982], ["Hg", "1a", 0, 0, 0.7995], ["Hg", "1b", "1/3", "2/3", 0.0978], ["Hg", "1b", "1/3", "2/3", 0.2962], ["Hg", "1b", "1/3", "2/3", 0.4976], ["Hg", "1b", "1/3", "2/3", 0.6989], ["Hg", "1b", "1/3", "2/3", 0.8998], ["Te", "1a", 0, 0, 0.1237], ["Te", "1a", 0, 0, 0.3218], ["Te", "1a", 0, 0, 0.5231], ["Te", "1a", 0, 0, 0.7243], ["Te", "1a", 0, 0, 0.9255], ["Te", "1b", "1/3", "2/3", 0.0225], ["Te", "1b", "1/3", "2/3", 0.2208], ["Te", "1b", "1/3", "2/3", 0.4224], ["Te", "1b", "1/3", "2/3", 0.6237], ["Te", "1b", "1/3", "2/3", 0.8247]], "relaxed_in": "r²SCAN+rVV10", "starting_structure": "a calculated one from the Alexandria database"}, "ground_state": {"method": "r²SCAN+rVV10", "program": "dft", "energy_above_hull_meV_per_atom": 11, "magnetic_order": "none"}, "notes_on_the_results": {"notes": ["In 10²¹ V/m², Vzz comes out as +0.46 (asymmetry 0.00) at Te10. That isn't given as a value, since it changes much with the k-points.", "At Hg1, a coarser mesh of k-points changes the gradient by 13%.", "At Hg2, a coarser mesh of k-points changes the gradient by 13%.", "At Hg5, a coarser mesh of k-points changes the gradient by 77%.", "At Hg6, a coarser mesh of k-points changes the gradient by 16%.", "At Hg7, a coarser mesh of k-points changes the gradient by 5%.", "At Hg8, a coarser mesh of k-points changes the gradient by 19%.", "At Mg1, Mg2, Te1, Te2, Te3, Te4, Te5, Te6, Te7, Te8 and Te9, a coarser mesh of k-points may change the gradient by up to a quarter, or by 0.04 × 10²¹ V/m² where it is small.", "The remaining notes are on the crystal's structure and ground state.", "The ground state's bands, in r²SCAN+rVV10, touch or overlap only slightly, and that functional can close a real gap."]}, "run_times": {"this_property": ["r²SCAN+rVV10 single point with electric field gradients, 2 runs (20 atoms, 800 eV cutoff): 1.7 min (144 k-points) and 3.5 min (392 k-points) on 16 vCPUs (AMD EPYC)."]}}